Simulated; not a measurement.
{"formula": "Ca2Ni6BP", "space_group": "R-3m", "property": "orbital make-up of the electronic states", "method": {"name": "r²SCAN, with Löwdin's projections of the states", "program": "our DFT code", "known_error": "In our tests on 61 crystals, our DFT code and VASP agreed within 0.05 eV on a centre and 1 point on a share nine times in ten, but another choice of orbitals often changes a share by 10 to 60% of itself, and typically moves a centre by 0.1 eV, or by 0.3 for an early metal's d and 0.7 for a metal's p."}, "notes": ["Our DFT code projects the states on free atoms' orbitals, made orthogonal by Löwdin's method, and our own script averages over energy, so counts and shares are approximate.", "A shell's centre is the mean energy of the middle 80% of its filled states, over all its element's atoms, and its marks are the means around their 10% and 90% points. Its count includes its share of the bonds, so a formally empty shell has one too.", "Energies are from the Fermi level, and states are counted down to −12 eV, or −17 for B 2p and P 3p. A shell may have gaps between its marks, so its centre is a mean and needn't be a level. Weight in a distant band can pull a mark far out, and the centre too.", "Densities of states are of both spins, and are converged to about 5%, except beside narrow peaks and in dips. Those at the Fermi level are averaged over about 0.1 eV, so beside a steep edge they take in its tail.", "The rest of the states lies in shells that aren't named, such as most elements' outer s, or in no orbital, as between the atoms. Most metals' empty p shells aren't projected on, so their neighbours' counts and shares take in part of that weight.", "The empty d shell of Ca is projected on for the shares, and not for the counts.", "The d shell of Ca is wide enough to take in part of the neighbours' states, so its weight at the Fermi level can be too high."], "structure": {"cell": {"a": 5.472, "c": 15.795}, "sites": [["Ca", "6c", 0, 0, 0.2168], ["Ni", "18h", 0.1483, 0.8517, 0.6111], ["B", "3a", 0, 0, 0], ["P", "3b", 0, 0, 0.5]], "relaxed_in": "r²SCAN", "starting_structure": "a calculated one from the Alexandria database"}, "values": {"filled_shells": {"Ni 3d": {"electrons_per_atom": 8.9, "centre_eV": -1.96, "lower_mark_eV": -3.7, "upper_mark_eV": -0.8}, "B 2p": {"electrons_per_atom": 3.0, "centre_eV": -4.06, "lower_mark_eV": -5.8, "upper_mark_eV": -1.0}, "P 3p": {"electrons_per_atom": 4.1, "centre_eV": -4.95, "lower_mark_eV": -6.8, "upper_mark_eV": -1.8}}, "states_at_the_fermi_level_per_eV_per_atom": 0.6, "mean_states_per_eV_per_atom_in_ranges_from_the_fermi_level": {"−1.5 to 0 eV": 1.42, "−0.3 to 0 eV": 0.56, "0 to 0.3 eV": 0.66, "0 to 1.5 eV": 0.4}, "shares_at_the_fermi_level_percent": {"Ni 3d": 70, "P 3p": 8, "Ca 3d": 7, "B 2p": 4, "the rest": 13}, "states_at_the_fermi_level_per_eV_per_atom_of_its_element": {"Ca 3d": 0.2, "Ni 3d": 0.69, "B 2p": 0.22, "P 3p": 0.45}}, "ground_state": {"method": "r²SCAN", "program": "our DFT code", "energy_above_hull_meV_per_atom": 69, "magnetic_order": "none"}, "notes_on_the_results": {"notes": ["Within 1.5 eV of the Fermi level the density of states, per eV and atom and averaged over about 0.1 eV, is highest (2.62) at −1.30 eV. It stays above half of that from −2.23 to −0.73 eV, which reaches beyond those 1.5 eV. Within 1.5 eV of the Fermi level it is lowest (0.26) at +0.55 eV."]}, "run_times": {"this_property": ["Our DFT code, r²SCAN single point with density of states, 2 runs (10 atoms, 8×8×8 k-mesh, 15×15×15 k-mesh for the density of states): 20 to 23 s each on 16 vCPUs (AMD EPYC).", "Of these, the runs added for the analysis of the shells (methods run: r²SCAN) used 5.3 vCPU-minutes.", "Of these, the runs added for the analysis of the Fermi level (methods run: r²SCAN) used 6.1 vCPU-minutes.", "A calculation may also rest on runs that weren't added for it."]}}